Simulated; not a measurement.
{"formula": "La4Y3In4", "space_group": "Immm", "property": "plasma frequency and Fermi velocity", "method": {"name": "r²SCAN", "program": "The DFT code and BoltzTraP2 26.3.1", "known_error": "In our tests on 28 metals, its plasma frequencies missed the measured ones by 13% in the median and were mostly too high, most of all in the magnets Fe and FeSn, at 1.7 and 2.6 times the measured."}, "notes": ["BoltzTraP2 interpolated the bands from 744 irreducible k-points. The sums over the Fermi surface are at 300 K, without spin–orbit coupling. The plasma frequency is Drude's, unscreened. All electrons are taken to have one mean free path λ, which isn't calculated. Correlations that make electrons heavier are left out."], "structure": {"cell": {"a": 3.618, "b": 9.592, "c": 19.864}, "sites": [["La", "8l", 0, 0.3355, 0.3368], ["Y", "2a", 0, 0, 0], ["Y", "4j", 0.5, 0, 0.4109], ["In", "4h", 0, 0.2228, 0.5], ["In", "4i", 0, 0, 0.282]], "relaxed_in": "r²SCAN", "starting_structure": "a calculated one from the Alexandria database"}, "values": {"plasma_frequency_eV": 2.68, "rms_fermi_velocity_1e5_m_per_s": 3.21, "resistivity_times_mean_free_path_1e-16_ohm_m2": 25.6, "lowest_plasma_frequency_eV": 1.36, "highest_plasma_frequency_eV": 4.0, "resistivity_times_mean_free_path_along_best_axis_1e-16_ohm_m2": 12.9, "resistivity_times_mean_free_path_along_worst_axis_1e-16_ohm_m2": 73.3}, "ground_state": {"method": "r²SCAN", "program": "dft", "energy_above_hull_meV_per_atom": 79, "magnetic_order": "none"}, "notes_on_the_results": {"notes": ["The plasma frequency is 4.00 eV along a, 1.92 along b and 1.36 along c, with a root mean square of 2.68. On their own k-mesh, these sums have 0.83 states per eV and atom at the Fermi level.", "The resistivity times λ is 12.9 × 10⁻¹⁶ Ω m² along a, 38.0 along b and 73.3 along c, with a harmonic mean of 25.6."]}, "run_times": {"this_property": ["r²SCAN single point with band energies, 7 runs (11 atoms, 192 k-points): from 13 s (bands at 48 k-points) to 53 s (bands at 744 k-points) on 16 vCPUs (AMD EPYC), summing to 3.4 min.", "BoltzTraP2, band interpolation and Boltzmann transport, 4 runs (11 atoms, 9 bands): from 3 s (48 irreducible k-points) to 7 s (744 irreducible k-points) on 4 vCPUs (AMD EPYC), summing to 18 s.", "Together these used 56 vCPU-minutes."]}}